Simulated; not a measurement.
{"series": "Ag in place of an atom near conductors' faces", "what_changes": "the face and the site", "about": "These values are gathered from the members' own records, and the series may have further members that aren't given here. A pair of members is compared in the methods that have both. The methods disagree on it if two put it in opposite orders, each by more than any stated margin, and it's otherwise too close to tell if one is within that margin. Signs are counted likewise. A percentage is null where the mean size is within the margin. Agreement between methods doesn't show that they're right.", "quantities": [{"quantity": "the formation energy at the inner site, in eV", "methods_and_checks": ["Plane-wave PAW DFT in VASP 6.6.1, with its usual datasets at 450 eV. rev-vdW-DF2 made the structures, from the proposals of the learned potential PET-MAD. RPBE, BEEF-vdW and r²SCAN+rVV10 are single points on those, with all lengths scaled to each one's own lattice. The face is an ideal one, in a small cell with no other defect, and energies are electronic unless they say otherwise. The outer site is that element's outermost, and the inner one the deepest that was calculated on the same sublattice, each with its depth under the face's outermost atoms. B, C, N, O, P, S, the halogens, Ga, As, In and Sb are counted from their hydrides less H2, H from H2, Mn from its free atom, and the rest from their solids. Our check against measurements, mostly quoted ones, had only lone atoms in pure metals, with no halogen and only two on a lattice site. It added the interstitials' zero-point energies. For the deepest H's energy against the enthalpy of solution in the bulk, in 14 cases (H), rev-vdW-DF2 was off by a mean 0.11 eV (24% of their mean size), and by 21% in the changes between them, which met our mark. The first figure is 42% in RPBE, 52% in BEEF-vdW and 23% in r²SCAN+rVV10. For the face's state against the deepest, beside the enthalpy of segregation, in 15 cases (C, S, Si and H), rev-vdW-DF2 was off by a mean 0.29 eV (23% of their mean size), and by 56% in the changes between them, which missed our mark. The first figure is 25% in RPBE, 25% in BEEF-vdW and 30% in r²SCAN+rVV10. Those on a lattice site were off by 0.70 eV (50%) and 0.75 eV (79%), against measurements that we had marked beforehand as weak."], "members": [{"member": "Al at 0.0 and 4.1 Å in CoAl(110)", "rev-vdW-DF2": 2.88, "RPBE": 2.89, "BEEF-vdW": 3.04, "r²SCAN+rVV10": 3.3}, {"member": "Al at 0.0 and 4.2 Å in NiAl(110)", "rev-vdW-DF2": 1.64, "RPBE": 1.68, "BEEF-vdW": 1.8, "r²SCAN+rVV10": 1.91}, {"member": "Al at 0.0 and 4.3 Å in RhAl(110)", "rev-vdW-DF2": 2.76, "RPBE": 2.75, "BEEF-vdW": 2.76, "r²SCAN+rVV10": 3.02}, {"member": "Al at 0.0 and 4.4 Å in IrAl(110)", "rev-vdW-DF2": 3.33, "RPBE": 3.39, "BEEF-vdW": 3.4, "r²SCAN+rVV10": 3.7}, {"member": "Al at 0.0 and 4.7 Å in Al(111)", "rev-vdW-DF2": 0.1}, {"member": "Al at 0.0 and 4.7 Å in θ-CuAl₂(001)"}, {"member": "Al at 0.0 and 4.9 Å in Al₃Sc(111)"}, {"member": "Al at 0.0 and 5.3 Å in Al₃Ta(110)", "RPBE": 1.0}, {"member": "Al at 0.0 and 5.4 Å in Al₃Ti(110)"}, {"member": "Al at 0.0 and 5.5 Å in γ-TiAl(110)"}, {"member": "Al at 0.0 and 5.7 Å in NiAl(100)", "note": "The clean slab may be a magnet, as its test with spin gave no usable energy.", "rev-vdW-DF2": 1.69, "RPBE": 1.74, "BEEF-vdW": 1.86, "r²SCAN+rVV10": 1.99}, {"member": "Al at 0.0 and 5.8 Å in RuAl(100)", "rev-vdW-DF2": 3.37, "RPBE": 3.45, "BEEF-vdW": 3.58, "r²SCAN+rVV10": 3.71}, {"member": "Co at 0.0 and 4.0 Å in Co(0001)", "rev-vdW-DF2": 1.58, "RPBE": 1.59, "BEEF-vdW": 1.7, "r²SCAN+rVV10": 1.73}, {"member": "Co at 0.1 and 4.3 Å in CoSi(100)", "note": "The clean slab may be a magnet, as its test with spin gave no usable energy.", "rev-vdW-DF2": 2.85, "RPBE": 2.9, "BEEF-vdW": 3.08, "r²SCAN+rVV10": 3.02}, {"member": "Co at 0.2 and 4.1 Å in CoAl(110)", "note": "The state at 2.1 Å may be a magnet, as its test with spin gave no usable energy.", "rev-vdW-DF2": 1.95, "RPBE": 1.96, "BEEF-vdW": 2.16, "r²SCAN+rVV10": 2.12}, {"member": "Co at 0.7 and 3.8 Å in CoSi₂(111)", "note": "At 0.7 Å the guest lies 1.9 Å off the site, beside or over the vacancy, rather than in it.", "rev-vdW-DF2": 2.84, "RPBE": 2.85, "BEEF-vdW": 3.09, "r²SCAN+rVV10": 2.81}, {"member": "Cu at 0.0 and 3.7 Å in Cu(110)"}, {"member": "Cu at 0.0 and 4.1 Å in Cu(111)"}, {"member": "Cu at 0.0 and 5.4 Å in Cu(100)"}, {"member": "Cu at 1.0 and 3.5 Å in θ-CuAl₂(001)", "RPBE": 0.8}, {"member": "Ir at 0.0 and 3.8 Å in Ir(100)", "rev-vdW-DF2": 1.38, "RPBE": 1.46, "BEEF-vdW": 1.48, "r²SCAN+rVV10": 1.41}, {"member": "Ir at 0.0 and 4.4 Å in Ir(111)", "rev-vdW-DF2": 1.53, "RPBE": 1.62, "BEEF-vdW": 1.64, "r²SCAN+rVV10": 1.6}, {"member": "Ir at 0.0 and 4.6 Å in Ir(211)", "rev-vdW-DF2": 1.55, "RPBE": 1.64, "BEEF-vdW": 1.64, "r²SCAN+rVV10": 1.59}, {"member": "Ir at 0.3 and 4.4 Å in IrAl(110)", "rev-vdW-DF2": 2.16, "RPBE": 2.23, "BEEF-vdW": 2.36, "r²SCAN+rVV10": 2.49}, {"member": "Ir at 0.6 and 3.5 Å in IrSi(011)", "rev-vdW-DF2": 1.29, "RPBE": 1.44, "BEEF-vdW": 1.62, "r²SCAN+rVV10": 1.5}, {"member": "Mo at 0.0 and 4.0 Å in Mo(321)", "rev-vdW-DF2": 1.82, "RPBE": 1.92, "BEEF-vdW": 1.98, "r²SCAN+rVV10": 1.98}, {"member": "Mo at 0.0 and 4.4 Å in Mo(110)", "rev-vdW-DF2": 1.85, "RPBE": 1.94, "BEEF-vdW": 2.0, "r²SCAN+rVV10": 2.0}, {"member": "Mo at 0.0 and 4.6 Å in Mo(100)", "note": "The state at 1.4 Å may be a magnet, as its test with spin gave no usable energy.", "rev-vdW-DF2": 2.0, "RPBE": 2.11, "BEEF-vdW": 2.17, "r²SCAN+rVV10": 2.17}, {"member": "Mo at 0.0 and 5.2 Å in Mo(111)", "rev-vdW-DF2": 2.16, "RPBE": 2.27, "BEEF-vdW": 2.32, "r²SCAN+rVV10": 2.35}, {"member": "Mo at 0.6 and 4.1 Å in Mo₃Si(110)", "rev-vdW-DF2": 2.73, "RPBE": 2.81, "BEEF-vdW": 2.9, "r²SCAN+rVV10": 2.97}, {"member": "Mo at 1.1 and 5.0 Å in tetragonal MoSi₂(112)", "note": "The state at 1.1 Å isn't the lowest that was found. A structure with one of the film's atoms moved by over 1.5 Å lies 0.51 eV lower, in rev-vdW-DF2 on the structures' mesh, and such structures weren't sought for themselves.", "rev-vdW-DF2": 3.59, "RPBE": 3.73, "BEEF-vdW": 3.93, "r²SCAN+rVV10": 4.13}, {"member": "Mo at 1.2 and 4.6 Å in hexagonal MoSi₂(10-11)", "note": "At 1.2 Å the guest lies 1.3 Å off the site, beside or over the vacancy, rather than in it. The state at 2.4 Å isn't the lowest that was found. A structure with one of the film's atoms moved by over 1.5 Å lies 0.39 eV lower, in rev-vdW-DF2 on the structures' mesh, and such structures weren't sought for themselves.", "rev-vdW-DF2": 3.34, "RPBE": 3.45, "BEEF-vdW": 3.65, "r²SCAN+rVV10": 3.72}, {"member": "N at 0.0 and 4.3 Å in TiN(100)", "note": "At 0.0 Å the guest lies 1.6 Å off the site, beside or over the vacancy, rather than in it.", "rev-vdW-DF2": 8.11, "RPBE": 7.4, "BEEF-vdW": 7.95, "r²SCAN+rVV10": 8.59}, {"member": "Nb at 0.0 and 4.6 Å in Nb(110)", "r²SCAN+rVV10": 0.5}, {"member": "Nb at 0.7 and 4.1 Å in NbSi₂(10-12)", "note": "The state at 0.7 Å has one of the film's atoms 1.4 Å off its site, so its energy includes that rearrangement.", "rev-vdW-DF2": 3.5, "RPBE": 3.56, "BEEF-vdW": 3.74, "r²SCAN+rVV10": 3.88}, {"member": "Ni at 0.0 and 4.0 Å in Ni(111)", "BEEF-vdW": 1.23, "r²SCAN+rVV10": 1.35}, {"member": "Ni at 0.0 and 4.4 Å in δ-Ni₂Si(100)", "note": "The clean slab may be a magnet, as its test with spin gave no usable energy.", "rev-vdW-DF2": 1.65, "RPBE": 1.69, "BEEF-vdW": 1.82, "r²SCAN+rVV10": 1.85}, {"member": "Ni at 0.0 and 5.2 Å in Ni(100)", "rev-vdW-DF2": 1.1, "r²SCAN+rVV10": 1.28}, {"member": "Ni at 0.1 and 5.0 Å in NiSi(010)", "note": "The state at 1.6 Å isn't the lowest that was found. A structure with the guest over 2.4 Å from the site lies 0.22 eV lower, in rev-vdW-DF2 on the structures' mesh, and such structures weren't sought for themselves.", "rev-vdW-DF2": 2.31, "RPBE": 2.35, "BEEF-vdW": 2.5, "r²SCAN+rVV10": 2.5}, {"member": "Ni at 0.2 and 4.2 Å in NiAl(110)", "rev-vdW-DF2": 1.71, "RPBE": 1.72, "BEEF-vdW": 1.88, "r²SCAN+rVV10": 1.86}, {"member": "Ni at 0.3 and 4.0 Å in NiSi(111)", "note": "The state at 1.7 Å isn't the lowest that was found. A structure with the guest over 2.4 Å from the site lies 0.47 eV lower, in rev-vdW-DF2 on the structures' mesh, and such structures weren't sought for themselves.", "rev-vdW-DF2": 2.3, "RPBE": 2.34, "BEEF-vdW": 2.49, "r²SCAN+rVV10": 2.52}, {"member": "Ni at 0.7 and 3.8 Å in NiSi₂(111)", "note": "At 0.7 Å the guest lies 2.0 Å off the site, beside or over the vacancy, rather than in it. The state at 3.8 Å isn't the lowest that was found. A structure with one of the film's atoms moved by over 1.5 Å lies 0.25 eV lower, in rev-vdW-DF2 on the structures' mesh, and such structures weren't sought for themselves.", "rev-vdW-DF2": 3.3, "RPBE": 3.33, "BEEF-vdW": 3.55, "r²SCAN+rVV10": 3.87}, {"member": "Ni at 1.4 and 4.3 Å in NiAl(100)", "note": "The clean slab may be a magnet, as its test with spin gave no usable energy. The state at 1.4 Å isn't the lowest that was found. A structure with one of the film's atoms moved by over 1.5 Å lies 0.43 eV lower, in rev-vdW-DF2 on the structures' mesh, and such structures weren't sought for themselves. The state at 4.3 Å may be a magnet, as its test with spin gave no usable energy.", "rev-vdW-DF2": 1.69, "RPBE": 1.71, "BEEF-vdW": 1.87, "r²SCAN+rVV10": 1.86}, {"member": "Pd at 0.0 and 3.9 Å in Pd(100)", "rev-vdW-DF2": -0.01, "RPBE": -0.02, "BEEF-vdW": -0.06, "r²SCAN+rVV10": -0.06}, {"member": "Pd at 0.0 and 4.5 Å in Pd(111)", "rev-vdW-DF2": -0.02, "RPBE": -0.02, "BEEF-vdW": -0.07, "r²SCAN+rVV10": -0.07}, {"member": "Pt at 0.0 and 4.6 Å in Pt(111)", "r²SCAN+rVV10": 0.04}, {"member": "Pt at 1.0 and 4.0 Å in PtSi(011)", "note": "At 1.0 Å the guest lies 1.3 Å off the site, beside or over the vacancy, rather than in it.", "rev-vdW-DF2": 2.07, "RPBE": 2.2, "BEEF-vdW": 2.22, "r²SCAN+rVV10": 2.34}, {"member": "Rh at 0.0 and 3.7 Å in Rh(100)", "rev-vdW-DF2": 1.08}, {"member": "Rh at 0.0 and 4.3 Å in Rh(111)", "rev-vdW-DF2": 1.19, "RPBE": 1.21, "r²SCAN+rVV10": 1.24}, {"member": "Rh at 0.0 and 4.5 Å in Rh(211)", "r²SCAN+rVV10": 1.18}, {"member": "Rh at 0.0 and 5.2 Å in Rh(110)", "r²SCAN+rVV10": 1.1}, {"member": "Rh at 0.2 and 4.3 Å in RhAl(110)", "rev-vdW-DF2": 2.46, "RPBE": 2.52, "BEEF-vdW": 2.65, "r²SCAN+rVV10": 2.73}, {"member": "Rh at 0.5 and 3.3 Å in MnP-type RhSi(011)", "rev-vdW-DF2": 2.01, "RPBE": 2.13, "BEEF-vdW": 2.25, "r²SCAN+rVV10": 2.23}, {"member": "Ru at 0.0 and 3.9 Å in Ru(10-15)", "rev-vdW-DF2": 1.68, "RPBE": 1.74, "BEEF-vdW": 1.77, "r²SCAN+rVV10": 1.75}, {"member": "Ru at 0.0 and 4.2 Å in Ru(0001)", "rev-vdW-DF2": 1.68, "RPBE": 1.74, "BEEF-vdW": 1.77, "r²SCAN+rVV10": 1.75}, {"member": "Ru at 0.0 and 4.2 Å in RuAl(110)"}, {"member": "Ru at 0.0 and 4.4 Å in Ru(10-11)", "rev-vdW-DF2": 1.77, "RPBE": 1.83, "BEEF-vdW": 1.86, "r²SCAN+rVV10": 1.85}, {"member": "Ru at 0.0 and 4.6 Å in Ru(10-10)", "rev-vdW-DF2": 1.73, "RPBE": 1.79, "BEEF-vdW": 1.82, "r²SCAN+rVV10": 1.81}, {"member": "Ru at 0.2 and 4.2 Å in CsCl-type RuSi(110)", "note": "The state at 4.2 Å may be a magnet, as its test with spin gave no usable energy.", "rev-vdW-DF2": 3.02, "RPBE": 3.16, "BEEF-vdW": 3.31, "r²SCAN+rVV10": 3.58}, {"member": "Ru at 1.3 and 4.3 Å in RuAl(100)"}, {"member": "Sc at 0.0 and 4.8 Å in ScSi(010)", "rev-vdW-DF2": 2.52, "RPBE": 2.4, "BEEF-vdW": 2.53, "r²SCAN+rVV10": 2.76}, {"member": "Sc at 0.2 and 4.9 Å in Al₃Sc(111)", "rev-vdW-DF2": 2.7, "RPBE": 2.54, "BEEF-vdW": 2.74, "r²SCAN+rVV10": 2.97}, {"member": "Si at 0.0 and 3.2 Å in Mo₃Si(110)", "rev-vdW-DF2": 2.47, "RPBE": 2.64, "BEEF-vdW": 2.78, "r²SCAN+rVV10": 2.73}, {"member": "Si at 0.0 and 4.1 Å in NbSi₂(10-12)", "rev-vdW-DF2": 2.38, "RPBE": 2.49, "BEEF-vdW": 2.64, "r²SCAN+rVV10": 2.61}, {"member": "Si at 0.0 and 4.2 Å in CsCl-type RuSi(110)", "rev-vdW-DF2": 2.85, "RPBE": 2.94, "BEEF-vdW": 2.94, "r²SCAN+rVV10": 3.09}, {"member": "Si at 0.0 and 4.2 Å in MnP-type RhSi(011)", "rev-vdW-DF2": 3.42, "RPBE": 3.43, "BEEF-vdW": 3.42, "r²SCAN+rVV10": 3.67}, {"member": "Si at 0.0 and 4.2 Å in TaSi₂(10-12)", "rev-vdW-DF2": 2.27, "RPBE": 2.37, "BEEF-vdW": 2.55, "r²SCAN+rVV10": 2.52}, {"member": "Si at 0.0 and 4.4 Å in C54-TiSi₂(111)", "note": "At 0.0 Å the guest lies 1.1 Å off the site, beside or over the vacancy, rather than in it. The state at 0.6 Å isn't the lowest that was found. A structure with one of the film's atoms moved by over 1.5 Å lies 0.22 eV lower, in rev-vdW-DF2 on the structures' mesh, and such structures weren't sought for themselves.", "rev-vdW-DF2": 1.91, "RPBE": 1.94, "BEEF-vdW": 2.16, "r²SCAN+rVV10": 2.04}, {"member": "Si at 0.0 and 4.4 Å in CoSi(100)", "note": "The clean slab may be a magnet, as its test with spin gave no usable energy.", "rev-vdW-DF2": 3.03, "RPBE": 3.1, "BEEF-vdW": 3.26, "r²SCAN+rVV10": 3.43}, {"member": "Si at 0.0 and 4.4 Å in tetragonal MoSi₂(112)", "rev-vdW-DF2": 2.92, "RPBE": 3.06, "BEEF-vdW": 3.21, "r²SCAN+rVV10": 3.21}, {"member": "Si at 0.0 and 4.4 Å in tetragonal WSi₂(112)", "rev-vdW-DF2": 2.86, "RPBE": 3.0, "BEEF-vdW": 3.16, "r²SCAN+rVV10": 3.16}, {"member": "Si at 0.0 and 4.5 Å in IrSi(011)", "note": "The state at 1.5 Å isn't the lowest that was found. A structure with the guest over 2.4 Å from the site lies 0.31 eV lower, in rev-vdW-DF2 on the structures' mesh, and such structures weren't sought for themselves. The state at 4.5 Å has a whole plane of the film shifted sideways by 0.4 Å, so its energy may depend on the slab's size.", "rev-vdW-DF2": 3.51, "RPBE": 3.57, "BEEF-vdW": 3.69, "r²SCAN+rVV10": 3.87}, {"member": "Si at 0.0 and 4.5 Å in hexagonal MoSi₂(10-11)", "rev-vdW-DF2": 2.42, "RPBE": 2.59, "BEEF-vdW": 2.74, "r²SCAN+rVV10": 2.71}, {"member": "Si at 0.0 and 4.5 Å in tetragonal MoSi₂(110)", "note": "The state at 4.5 Å may be a magnet, as its test with spin gave no usable energy.", "rev-vdW-DF2": 3.02, "RPBE": 3.12, "BEEF-vdW": 3.3, "r²SCAN+rVV10": 3.36}, {"member": "Si at 0.0 and 4.6 Å in C54-TiSi₂(131)", "rev-vdW-DF2": 2.22, "RPBE": 2.27, "BEEF-vdW": 2.48, "r²SCAN+rVV10": 2.42}, {"member": "Si at 0.0 and 4.6 Å in NiSi₂(111)", "BEEF-vdW": 0.7, "r²SCAN+rVV10": 0.7}, {"member": "Si at 0.0 and 4.9 Å in NiSi(111)", "rev-vdW-DF2": 1.87, "RPBE": 1.82, "BEEF-vdW": 1.84, "r²SCAN+rVV10": 2.01}, {"member": "Si at 0.0 and 5.0 Å in TiSi(210)", "rev-vdW-DF2": 2.44, "RPBE": 2.46, "BEEF-vdW": 2.73, "r²SCAN+rVV10": 2.61}, {"member": "Si at 0.0 and 5.1 Å in PtSi(011)", "note": "The state at 0.0 Å may be a magnet, as its test with spin gave no usable energy.", "rev-vdW-DF2": 1.18, "RPBE": 1.21}, {"member": "Si at 0.0 and 5.1 Å in Ti₅Si₃(0001)", "note": "At 0.0 Å the guest lies 0.8 Å off the site, beside or over the vacancy, rather than in it.", "rev-vdW-DF2": 2.79, "RPBE": 2.83, "BEEF-vdW": 3.07, "r²SCAN+rVV10": 2.97}, {"member": "Si at 0.0 and 5.4 Å in C49-TiSi₂(021)", "rev-vdW-DF2": 1.65, "RPBE": 1.68, "BEEF-vdW": 1.87, "r²SCAN+rVV10": 1.74}, {"member": "Si at 0.0 and 6.1 Å in CoSi₂(111)", "rev-vdW-DF2": 2.15, "RPBE": 2.21, "BEEF-vdW": 2.32, "r²SCAN+rVV10": 2.55}, {"member": "Si at 0.4 and 5.4 Å in ScSi(010)", "rev-vdW-DF2": 1.78, "RPBE": 1.71, "BEEF-vdW": 1.97, "r²SCAN+rVV10": 1.84}, {"member": "Si at 0.6 and 3.5 Å in δ-Ni₂Si(100)", "note": "The clean slab may be a magnet, as its test with spin gave no usable energy.", "rev-vdW-DF2": 2.74, "RPBE": 2.72, "BEEF-vdW": 2.79, "r²SCAN+rVV10": 3.07}, {"member": "Ta at 0.0 and 4.6 Å in Ta(110)"}, {"member": "Ta at 0.8 and 4.2 Å in TaSi₂(10-12)", "rev-vdW-DF2": 3.64, "RPBE": 3.7, "BEEF-vdW": 3.91, "r²SCAN+rVV10": 4.07}, {"member": "Ta at 1.3 and 4.0 Å in Al₃Ta(110)", "note": "At 1.3 Å the guest lies 1.3 Å off the site, beside or over the vacancy, rather than in it.", "rev-vdW-DF2": 1.57, "RPBE": 1.6, "BEEF-vdW": 1.78, "r²SCAN+rVV10": 2.03}, {"member": "Ti at 0.0 and 4.5 Å in Ti(0001)", "note": "The clean slab is 0.02 eV lower with spin in rev-vdW-DF2, with a moment of 5.1 μB. Every method's energy includes that gain, and the structure wasn't relaxed with it. The state at 2.2 Å is 0.02 eV lower with spin in rev-vdW-DF2, with a moment of 7.0 μB. Every method's energy includes that gain, and the structure wasn't relaxed with it."}, {"member": "Ti at 0.0 and 4.6 Å in C54-TiSi₂(131)", "rev-vdW-DF2": 3.01, "RPBE": 2.98, "BEEF-vdW": 3.21, "r²SCAN+rVV10": 3.28}, {"member": "Ti at 0.2 and 4.2 Å in TiN(100)", "note": "At 0.2 Å the guest lies 1.0 Å off the site, beside or over the vacancy, rather than in it. The state at 2.2 Å may be a magnet, as its test with spin gave no usable energy.", "rev-vdW-DF2": 6.91, "RPBE": 6.53, "BEEF-vdW": 6.66, "r²SCAN+rVV10": 6.8}, {"member": "Ti at 0.2 and 5.1 Å in Ti₅Si₃(0001)", "note": "The state at 5.1 Å wasn't fully relaxed, and has a force of 0.12 eV/Å.", "rev-vdW-DF2": 1.82, "RPBE": 1.85, "BEEF-vdW": 1.95, "r²SCAN+rVV10": 2.07}, {"member": "Ti at 0.4 and 5.1 Å in TiSi(210)", "rev-vdW-DF2": 3.26, "RPBE": 3.22, "BEEF-vdW": 3.39, "r²SCAN+rVV10": 3.55}, {"member": "Ti at 1.0 and 4.5 Å in C49-TiSi₂(021)", "note": "At 1.0 Å the guest lies 1.7 Å off the site, beside or over the vacancy, rather than in it.", "rev-vdW-DF2": 4.12, "RPBE": 4.07, "BEEF-vdW": 4.38, "r²SCAN+rVV10": 4.48}, {"member": "Ti at 1.0 and 4.7 Å in C54-TiSi₂(111)", "rev-vdW-DF2": 3.43, "RPBE": 3.41, "BEEF-vdW": 3.62, "r²SCAN+rVV10": 3.74}, {"member": "Ti at 1.3 and 4.0 Å in Al₃Ti(110)", "note": "At 1.3 Å the guest lies 1.2 Å off the site, beside or over the vacancy, rather than in it.", "rev-vdW-DF2": 1.45, "RPBE": 1.46, "BEEF-vdW": 1.6, "r²SCAN+rVV10": 1.73}, {"member": "Ti at 1.3 and 4.2 Å in γ-TiAl(110)", "rev-vdW-DF2": 0.8}, {"member": "W at 0.0 and 4.4 Å in W(110)", "rev-vdW-DF2": 2.38, "RPBE": 2.5, "BEEF-vdW": 2.6, "r²SCAN+rVV10": 2.63}, {"member": "W at 0.0 and 4.6 Å in W(100)", "rev-vdW-DF2": 2.53, "RPBE": 2.66, "BEEF-vdW": 2.76, "r²SCAN+rVV10": 2.76}, {"member": "W at 1.2 and 5.1 Å in tetragonal WSi₂(112)", "note": "At 1.2 Å the guest lies 1.7 Å off the site, beside or over the vacancy, rather than in it.", "rev-vdW-DF2": 3.11, "RPBE": 3.24, "BEEF-vdW": 3.43, "r²SCAN+rVV10": 3.58}]}, {"quantity": "the energy at the outer site over that at the inner, in eV", "methods_and_checks": ["Plane-wave PAW DFT in VASP 6.6.1, with its usual datasets at 450 eV. rev-vdW-DF2 made the structures, from the proposals of the learned potential PET-MAD. RPBE, BEEF-vdW and r²SCAN+rVV10 are single points on those, with all lengths scaled to each one's own lattice. The face is an ideal one, in a small cell with no other defect, and energies are electronic unless they say otherwise. The outer site is that element's outermost, and the inner one the deepest that was calculated on the same sublattice, each with its depth under the face's outermost atoms. B, C, N, O, P, S, the halogens, Ga, As, In and Sb are counted from their hydrides less H2, H from H2, Mn from its free atom, and the rest from their solids. Our check against measurements, mostly quoted ones, had only lone atoms in pure metals, with no halogen and only two on a lattice site. It added the interstitials' zero-point energies. For the deepest H's energy against the enthalpy of solution in the bulk, in 14 cases (H), rev-vdW-DF2 was off by a mean 0.11 eV (24% of their mean size), and by 21% in the changes between them, which met our mark. The first figure is 42% in RPBE, 52% in BEEF-vdW and 23% in r²SCAN+rVV10. For the face's state against the deepest, beside the enthalpy of segregation, in 15 cases (C, S, Si and H), rev-vdW-DF2 was off by a mean 0.29 eV (23% of their mean size), and by 56% in the changes between them, which missed our mark. The first figure is 25% in RPBE, 25% in BEEF-vdW and 30% in r²SCAN+rVV10. Those on a lattice site were off by 0.70 eV (50%) and 0.75 eV (79%), against measurements that we had marked beforehand as weak."], "members": [{"member": "Al at 0.0 and 4.1 Å in CoAl(110)", "RPBE": -1.08}, {"member": "Al at 0.0 and 4.2 Å in NiAl(110)", "rev-vdW-DF2": -0.35, "BEEF-vdW": -0.59}, {"member": "Al at 0.0 and 4.3 Å in RhAl(110)", "rev-vdW-DF2": -0.86, "BEEF-vdW": -1.05, "r²SCAN+rVV10": -0.95}, {"member": "Al at 0.0 and 4.4 Å in IrAl(110)", "rev-vdW-DF2": -1.13, "RPBE": -1.32, "BEEF-vdW": -1.32, "r²SCAN+rVV10": -1.27}, {"member": "Al at 0.0 and 4.7 Å in Al(111)", "rev-vdW-DF2": -0.2, "BEEF-vdW": -0.35}, {"member": "Al at 0.0 and 4.7 Å in θ-CuAl₂(001)", "rev-vdW-DF2": -0.21, "RPBE": -0.37, "BEEF-vdW": -0.4, "r²SCAN+rVV10": -0.26}, {"member": "Al at 0.0 and 4.9 Å in Al₃Sc(111)", "RPBE": 0.05, "BEEF-vdW": 0.0, "r²SCAN+rVV10": 0.15}, {"member": "Al at 0.0 and 5.3 Å in Al₃Ta(110)", "rev-vdW-DF2": -0.42, "RPBE": -0.6}, {"member": "Al at 0.0 and 5.4 Å in Al₃Ti(110)", "RPBE": -0.63, "BEEF-vdW": -0.7}, {"member": "Al at 0.0 and 5.5 Å in γ-TiAl(110)", "rev-vdW-DF2": -0.46}, {"member": "Al at 0.0 and 5.7 Å in NiAl(100)", "note": "The clean slab may be a magnet, as its test with spin gave no usable energy.", "rev-vdW-DF2": -1.58, "RPBE": -1.75, "BEEF-vdW": -1.82, "r²SCAN+rVV10": -1.8}, {"member": "Al at 0.0 and 5.8 Å in RuAl(100)", "rev-vdW-DF2": -2.03, "RPBE": -2.22, "BEEF-vdW": -2.35, "r²SCAN+rVV10": -2.07}, {"member": "Co at 0.0 and 4.0 Å in Co(0001)", "rev-vdW-DF2": -1.23, "RPBE": -1.22, "BEEF-vdW": -1.29, "r²SCAN+rVV10": -1.25}, {"member": "Co at 0.1 and 4.3 Å in CoSi(100)", "note": "The clean slab may be a magnet, as its test with spin gave no usable energy.", "rev-vdW-DF2": -2.18, "RPBE": -2.23, "BEEF-vdW": -2.34, "r²SCAN+rVV10": -2.4}, {"member": "Co at 0.2 and 4.1 Å in CoAl(110)", "note": "The state at 2.1 Å may be a magnet, as its test with spin gave no usable energy.", "rev-vdW-DF2": -1.91, "RPBE": -1.91, "BEEF-vdW": -1.98, "r²SCAN+rVV10": -2.12}, {"member": "Co at 0.7 and 3.8 Å in CoSi₂(111)", "note": "At 0.7 Å the guest lies 1.9 Å off the site, beside or over the vacancy, rather than in it.", "rev-vdW-DF2": -1.13, "RPBE": -1.31, "BEEF-vdW": -1.48, "r²SCAN+rVV10": -1.1}, {"member": "Cu at 0.0 and 3.7 Å in Cu(110)", "rev-vdW-DF2": -0.58, "r²SCAN+rVV10": -0.7}, {"member": "Cu at 0.0 and 4.1 Å in Cu(111)", "r²SCAN+rVV10": -0.56}, {"member": "Cu at 0.0 and 5.4 Å in Cu(100)", "rev-vdW-DF2": -0.55, "BEEF-vdW": -0.56}, {"member": "Cu at 1.0 and 3.5 Å in θ-CuAl₂(001)", "RPBE": -0.37}, {"member": "Ir at 0.0 and 3.8 Å in Ir(100)", "rev-vdW-DF2": -1.55, "RPBE": -1.59, "BEEF-vdW": -1.63, "r²SCAN+rVV10": -1.59}, {"member": "Ir at 0.0 and 4.4 Å in Ir(111)", "rev-vdW-DF2": -1.39, "RPBE": -1.42, "BEEF-vdW": -1.45, "r²SCAN+rVV10": -1.42}, {"member": "Ir at 0.0 and 4.6 Å in Ir(211)", "rev-vdW-DF2": -2.01, "RPBE": -2.03, "BEEF-vdW": -2.06, "r²SCAN+rVV10": -2.02}, {"member": "Ir at 0.3 and 4.4 Å in IrAl(110)", "rev-vdW-DF2": -1.5, "RPBE": -1.49, "BEEF-vdW": -1.52, "r²SCAN+rVV10": -1.61}, {"member": "Ir at 0.6 and 3.5 Å in IrSi(011)"}, {"member": "Mo at 0.0 and 4.0 Å in Mo(321)", "rev-vdW-DF2": -2.04, "RPBE": -2.15, "BEEF-vdW": -2.22, "r²SCAN+rVV10": -2.11}, {"member": "Mo at 0.0 and 4.4 Å in Mo(110)", "rev-vdW-DF2": -1.67, "RPBE": -1.72, "BEEF-vdW": -1.79, "r²SCAN+rVV10": -1.66}, {"member": "Mo at 0.0 and 4.6 Å in Mo(100)", "note": "The state at 1.4 Å may be a magnet, as its test with spin gave no usable energy.", "rev-vdW-DF2": -2.67, "RPBE": -2.75, "BEEF-vdW": -2.8, "r²SCAN+rVV10": -2.66}, {"member": "Mo at 0.0 and 5.2 Å in Mo(111)", "rev-vdW-DF2": -2.4, "RPBE": -2.52, "BEEF-vdW": -2.59, "r²SCAN+rVV10": -2.47}, {"member": "Mo at 0.6 and 4.1 Å in Mo₃Si(110)", "rev-vdW-DF2": -1.96, "RPBE": -2.0, "BEEF-vdW": -2.04, "r²SCAN+rVV10": -2.01}, {"member": "Mo at 1.1 and 5.0 Å in tetragonal MoSi₂(112)", "note": "The state at 1.1 Å isn't the lowest that was found. A structure with one of the film's atoms moved by over 1.5 Å lies 0.51 eV lower, in rev-vdW-DF2 on the structures' mesh, and such structures weren't sought for themselves.", "RPBE": -0.83, "r²SCAN+rVV10": -0.88}, {"member": "Mo at 1.2 and 4.6 Å in hexagonal MoSi₂(10-11)", "note": "At 1.2 Å the guest lies 1.3 Å off the site, beside or over the vacancy, rather than in it. The state at 2.4 Å isn't the lowest that was found. A structure with one of the film's atoms moved by over 1.5 Å lies 0.39 eV lower, in rev-vdW-DF2 on the structures' mesh, and such structures weren't sought for themselves.", "rev-vdW-DF2": -1.5, "RPBE": -1.6, "BEEF-vdW": -1.66, "r²SCAN+rVV10": -1.53}, {"member": "N at 0.0 and 4.3 Å in TiN(100)", "note": "At 0.0 Å the guest lies 1.6 Å off the site, beside or over the vacancy, rather than in it.", "rev-vdW-DF2": -5.75, "RPBE": -5.82, "BEEF-vdW": -5.98, "r²SCAN+rVV10": -5.89}, {"member": "Nb at 0.0 and 4.6 Å in Nb(110)", "RPBE": -0.69, "r²SCAN+rVV10": -0.55}, {"member": "Nb at 0.7 and 4.1 Å in NbSi₂(10-12)", "note": "The state at 0.7 Å has one of the film's atoms 1.4 Å off its site, so its energy includes that rearrangement.", "rev-vdW-DF2": -1.68, "RPBE": -1.68, "BEEF-vdW": -1.8, "r²SCAN+rVV10": -1.8}, {"member": "Ni at 0.0 and 4.0 Å in Ni(111)", "rev-vdW-DF2": -1.08, "RPBE": -1.07, "BEEF-vdW": -1.1, "r²SCAN+rVV10": -1.13}, {"member": "Ni at 0.0 and 4.4 Å in δ-Ni₂Si(100)", "note": "The clean slab may be a magnet, as its test with spin gave no usable energy.", "rev-vdW-DF2": -1.3, "RPBE": -1.37, "BEEF-vdW": -1.45, "r²SCAN+rVV10": -1.48}, {"member": "Ni at 0.0 and 5.2 Å in Ni(100)", "rev-vdW-DF2": -1.28, "RPBE": -1.28, "BEEF-vdW": -1.32, "r²SCAN+rVV10": -1.43}, {"member": "Ni at 0.1 and 5.0 Å in NiSi(010)", "note": "The state at 1.6 Å isn't the lowest that was found. A structure with the guest over 2.4 Å from the site lies 0.22 eV lower, in rev-vdW-DF2 on the structures' mesh, and such structures weren't sought for themselves.", "rev-vdW-DF2": -1.59, "RPBE": -1.63, "BEEF-vdW": -1.72, "r²SCAN+rVV10": -1.75}, {"member": "Ni at 0.2 and 4.2 Å in NiAl(110)", "rev-vdW-DF2": -1.21, "RPBE": -1.26, "BEEF-vdW": -1.3, "r²SCAN+rVV10": -1.31}, {"member": "Ni at 0.3 and 4.0 Å in NiSi(111)", "note": "The state at 1.7 Å isn't the lowest that was found. A structure with the guest over 2.4 Å from the site lies 0.47 eV lower, in rev-vdW-DF2 on the structures' mesh, and such structures weren't sought for themselves.", "rev-vdW-DF2": -1.08, "BEEF-vdW": -1.28, "r²SCAN+rVV10": -1.18}, {"member": "Ni at 0.7 and 3.8 Å in NiSi₂(111)", "note": "At 0.7 Å the guest lies 2.0 Å off the site, beside or over the vacancy, rather than in it. The state at 3.8 Å isn't the lowest that was found. A structure with one of the film's atoms moved by over 1.5 Å lies 0.25 eV lower, in rev-vdW-DF2 on the structures' mesh, and such structures weren't sought for themselves.", "rev-vdW-DF2": -1.1, "RPBE": -1.28, "BEEF-vdW": -1.46, "r²SCAN+rVV10": -1.31}, {"member": "Ni at 1.4 and 4.3 Å in NiAl(100)", "note": "The clean slab may be a magnet, as its test with spin gave no usable energy. The state at 1.4 Å isn't the lowest that was found. A structure with one of the film's atoms moved by over 1.5 Å lies 0.43 eV lower, in rev-vdW-DF2 on the structures' mesh, and such structures weren't sought for themselves. The state at 4.3 Å may be a magnet, as its test with spin gave no usable energy.", "rev-vdW-DF2": -0.14, "BEEF-vdW": -0.18, "r²SCAN+rVV10": -0.07}, {"member": "Pd at 0.0 and 3.9 Å in Pd(100)", "RPBE": -0.36, "BEEF-vdW": -0.34, "r²SCAN+rVV10": -0.37}, {"member": "Pd at 0.0 and 4.5 Å in Pd(111)", "RPBE": -0.29, "r²SCAN+rVV10": -0.29}, {"member": "Pt at 0.0 and 4.6 Å in Pt(111)", "RPBE": -0.4, "BEEF-vdW": -0.4, "r²SCAN+rVV10": -0.34}, {"member": "Pt at 1.0 and 4.0 Å in PtSi(011)", "note": "At 1.0 Å the guest lies 1.3 Å off the site, beside or over the vacancy, rather than in it.", "rev-vdW-DF2": -0.36, "RPBE": -0.46}, {"member": "Rh at 0.0 and 3.7 Å in Rh(100)", "rev-vdW-DF2": -1.26, "RPBE": -1.25, "BEEF-vdW": -1.26, "r²SCAN+rVV10": -1.31}, {"member": "Rh at 0.0 and 4.3 Å in Rh(111)", "RPBE": -1.14, "BEEF-vdW": -1.14, "r²SCAN+rVV10": -1.19}, {"member": "Rh at 0.0 and 4.5 Å in Rh(211)", "rev-vdW-DF2": -1.57, "RPBE": -1.55, "BEEF-vdW": -1.54, "r²SCAN+rVV10": -1.59}, {"member": "Rh at 0.0 and 5.2 Å in Rh(110)", "rev-vdW-DF2": -1.39, "RPBE": -1.38, "BEEF-vdW": -1.37, "r²SCAN+rVV10": -1.4}, {"member": "Rh at 0.2 and 4.3 Å in RhAl(110)", "rev-vdW-DF2": -1.46, "RPBE": -1.43, "BEEF-vdW": -1.45, "r²SCAN+rVV10": -1.56}, {"member": "Rh at 0.5 and 3.3 Å in MnP-type RhSi(011)", "rev-vdW-DF2": -0.46}, {"member": "Ru at 0.0 and 3.9 Å in Ru(10-15)", "rev-vdW-DF2": -2.02, "RPBE": -2.04, "BEEF-vdW": -2.08, "r²SCAN+rVV10": -2.04}, {"member": "Ru at 0.0 and 4.2 Å in Ru(0001)", "rev-vdW-DF2": -1.56, "RPBE": -1.59, "BEEF-vdW": -1.63, "r²SCAN+rVV10": -1.6}, {"member": "Ru at 0.0 and 4.2 Å in RuAl(110)", "rev-vdW-DF2": -1.1, "r²SCAN+rVV10": -1.07}, {"member": "Ru at 0.0 and 4.4 Å in Ru(10-11)", "rev-vdW-DF2": -1.82, "RPBE": -1.83, "BEEF-vdW": -1.86, "r²SCAN+rVV10": -1.86}, {"member": "Ru at 0.0 and 4.6 Å in Ru(10-10)", "rev-vdW-DF2": -1.72, "RPBE": -1.72, "BEEF-vdW": -1.76, "r²SCAN+rVV10": -1.73}, {"member": "Ru at 0.2 and 4.2 Å in CsCl-type RuSi(110)", "note": "The state at 4.2 Å may be a magnet, as its test with spin gave no usable energy.", "rev-vdW-DF2": -1.99, "RPBE": -2.03, "BEEF-vdW": -2.07, "r²SCAN+rVV10": -2.22}, {"member": "Ru at 1.3 and 4.3 Å in RuAl(100)", "RPBE": 0.7, "r²SCAN+rVV10": 0.84}, {"member": "Sc at 0.0 and 4.8 Å in ScSi(010)", "BEEF-vdW": -0.63, "r²SCAN+rVV10": -0.63}, {"member": "Sc at 0.2 and 4.9 Å in Al₃Sc(111)", "RPBE": -0.93, "BEEF-vdW": -1.04, "r²SCAN+rVV10": -1.01}, {"member": "Si at 0.0 and 3.2 Å in Mo₃Si(110)", "RPBE": -1.01, "BEEF-vdW": -1.14}, {"member": "Si at 0.0 and 4.1 Å in NbSi₂(10-12)", "rev-vdW-DF2": -0.95, "RPBE": -1.21, "BEEF-vdW": -1.37}, {"member": "Si at 0.0 and 4.2 Å in CsCl-type RuSi(110)", "rev-vdW-DF2": -1.42, "RPBE": -1.64, "BEEF-vdW": -1.65, "r²SCAN+rVV10": -1.52}, {"member": "Si at 0.0 and 4.2 Å in MnP-type RhSi(011)", "rev-vdW-DF2": -1.7, "RPBE": -1.88, "BEEF-vdW": -1.95, "r²SCAN+rVV10": -1.8}, {"member": "Si at 0.0 and 4.2 Å in TaSi₂(10-12)", "RPBE": -1.0}, {"member": "Si at 0.0 and 4.4 Å in C54-TiSi₂(111)", "note": "At 0.0 Å the guest lies 1.1 Å off the site, beside or over the vacancy, rather than in it. The state at 0.6 Å isn't the lowest that was found. A structure with one of the film's atoms moved by over 1.5 Å lies 0.22 eV lower, in rev-vdW-DF2 on the structures' mesh, and such structures weren't sought for themselves.", "rev-vdW-DF2": -1.19, "RPBE": -1.38, "BEEF-vdW": -1.58}, {"member": "Si at 0.0 and 4.4 Å in CoSi(100)", "note": "The clean slab may be a magnet, as its test with spin gave no usable energy.", "rev-vdW-DF2": -1.19, "RPBE": -1.39, "BEEF-vdW": -1.52, "r²SCAN+rVV10": -1.31}, {"member": "Si at 0.0 and 4.4 Å in tetragonal MoSi₂(112)", "rev-vdW-DF2": -2.23, "RPBE": -2.52, "BEEF-vdW": -2.61, "r²SCAN+rVV10": -2.36}, {"member": "Si at 0.0 and 4.4 Å in tetragonal WSi₂(112)", "rev-vdW-DF2": -2.3, "RPBE": -2.59, "BEEF-vdW": -2.7, "r²SCAN+rVV10": -2.47}, {"member": "Si at 0.0 and 4.5 Å in IrSi(011)", "note": "The state at 1.5 Å isn't the lowest that was found. A structure with the guest over 2.4 Å from the site lies 0.31 eV lower, in rev-vdW-DF2 on the structures' mesh, and such structures weren't sought for themselves. The state at 4.5 Å has a whole plane of the film shifted sideways by 0.4 Å, so its energy may depend on the slab's size.", "rev-vdW-DF2": -1.62, "RPBE": -1.82, "BEEF-vdW": -2.01, "r²SCAN+rVV10": -1.8}, {"member": "Si at 0.0 and 4.5 Å in hexagonal MoSi₂(10-11)", "rev-vdW-DF2": -1.36, "RPBE": -1.7, "BEEF-vdW": -1.83, "r²SCAN+rVV10": -1.55}, {"member": "Si at 0.0 and 4.5 Å in tetragonal MoSi₂(110)", "note": "The state at 4.5 Å may be a magnet, as its test with spin gave no usable energy.", "rev-vdW-DF2": -2.39, "RPBE": -2.53, "BEEF-vdW": -2.67, "r²SCAN+rVV10": -2.59}, {"member": "Si at 0.0 and 4.6 Å in C54-TiSi₂(131)", "rev-vdW-DF2": -1.22, "RPBE": -1.39, "BEEF-vdW": -1.54, "r²SCAN+rVV10": -1.27}, {"member": "Si at 0.0 and 4.6 Å in NiSi₂(111)", "RPBE": -0.13, "BEEF-vdW": -0.17, "r²SCAN+rVV10": 0.07}, {"member": "Si at 0.0 and 4.9 Å in NiSi(111)", "rev-vdW-DF2": -1.08, "RPBE": -1.23, "BEEF-vdW": -1.25}, {"member": "Si at 0.0 and 5.0 Å in TiSi(210)", "rev-vdW-DF2": -0.36, "RPBE": -0.5, "BEEF-vdW": -0.69, "r²SCAN+rVV10": -0.24}, {"member": "Si at 0.0 and 5.1 Å in PtSi(011)", "note": "The state at 0.0 Å may be a magnet, as its test with spin gave no usable energy.", "RPBE": -0.8, "BEEF-vdW": -0.81, "r²SCAN+rVV10": -0.6}, {"member": "Si at 0.0 and 5.1 Å in Ti₅Si₃(0001)", "note": "At 0.0 Å the guest lies 0.8 Å off the site, beside or over the vacancy, rather than in it.", "rev-vdW-DF2": -1.05, "RPBE": -1.19, "BEEF-vdW": -1.44, "r²SCAN+rVV10": -0.88}, {"member": "Si at 0.0 and 5.4 Å in C49-TiSi₂(021)", "rev-vdW-DF2": -1.14, "RPBE": -1.37, "BEEF-vdW": -1.53}, {"member": "Si at 0.0 and 6.1 Å in CoSi₂(111)", "rev-vdW-DF2": -0.81, "RPBE": -1.07, "BEEF-vdW": -1.19, "r²SCAN+rVV10": -1.02}, {"member": "Si at 0.4 and 5.4 Å in ScSi(010)", "RPBE": -0.38, "r²SCAN+rVV10": -0.38}, {"member": "Si at 0.6 and 3.5 Å in δ-Ni₂Si(100)", "note": "The clean slab may be a magnet, as its test with spin gave no usable energy.", "RPBE": -0.46, "BEEF-vdW": -0.55, "r²SCAN+rVV10": -0.36}, {"member": "Ta at 0.0 and 4.6 Å in Ta(110)", "rev-vdW-DF2": -0.7, "RPBE": -0.81, "BEEF-vdW": -0.88, "r²SCAN+rVV10": -0.71}, {"member": "Ta at 0.8 and 4.2 Å in TaSi₂(10-12)", "rev-vdW-DF2": -1.83, "RPBE": -1.87, "BEEF-vdW": -2.01, "r²SCAN+rVV10": -1.98}, {"member": "Ta at 1.3 and 4.0 Å in Al₃Ta(110)", "note": "At 1.3 Å the guest lies 1.3 Å off the site, beside or over the vacancy, rather than in it.", "r²SCAN+rVV10": -0.42}, {"member": "Ti at 0.0 and 4.5 Å in Ti(0001)", "note": "The clean slab is 0.02 eV lower with spin in rev-vdW-DF2, with a moment of 5.1 μB. Every method's energy includes that gain, and the structure wasn't relaxed with it. The state at 2.2 Å is 0.02 eV lower with spin in rev-vdW-DF2, with a moment of 7.0 μB. Every method's energy includes that gain, and the structure wasn't relaxed with it.", "rev-vdW-DF2": -0.69, "RPBE": -0.83, "BEEF-vdW": -0.9, "r²SCAN+rVV10": -0.83}, {"member": "Ti at 0.0 and 4.6 Å in C54-TiSi₂(131)", "rev-vdW-DF2": -2.03, "RPBE": -1.97, "BEEF-vdW": -2.07, "r²SCAN+rVV10": -2.09}, {"member": "Ti at 0.2 and 4.2 Å in TiN(100)", "note": "At 0.2 Å the guest lies 1.0 Å off the site, beside or over the vacancy, rather than in it. The state at 2.2 Å may be a magnet, as its test with spin gave no usable energy.", "rev-vdW-DF2": -2.13, "RPBE": -2.21, "BEEF-vdW": -2.29, "r²SCAN+rVV10": -2.15}, {"member": "Ti at 0.2 and 5.1 Å in Ti₅Si₃(0001)", "note": "The state at 5.1 Å wasn't fully relaxed, and has a force of 0.12 eV/Å.", "rev-vdW-DF2": -1.28, "RPBE": -1.28, "BEEF-vdW": -1.31, "r²SCAN+rVV10": -1.36}, {"member": "Ti at 0.4 and 5.1 Å in TiSi(210)", "rev-vdW-DF2": -1.82, "RPBE": -1.79, "BEEF-vdW": -1.86, "r²SCAN+rVV10": -1.9}, {"member": "Ti at 1.0 and 4.5 Å in C49-TiSi₂(021)", "note": "At 1.0 Å the guest lies 1.7 Å off the site, beside or over the vacancy, rather than in it.", "rev-vdW-DF2": -1.68, "RPBE": -1.77, "BEEF-vdW": -1.92, "r²SCAN+rVV10": -1.7}, {"member": "Ti at 1.0 and 4.7 Å in C54-TiSi₂(111)", "RPBE": -1.18, "BEEF-vdW": -1.21, "r²SCAN+rVV10": -1.22}, {"member": "Ti at 1.3 and 4.0 Å in Al₃Ti(110)", "note": "At 1.3 Å the guest lies 1.2 Å off the site, beside or over the vacancy, rather than in it.", "rev-vdW-DF2": -0.01, "RPBE": -0.05, "BEEF-vdW": -0.04, "r²SCAN+rVV10": 0.06}, {"member": "Ti at 1.3 and 4.2 Å in γ-TiAl(110)", "rev-vdW-DF2": -0.22, "RPBE": -0.22, "BEEF-vdW": -0.24, "r²SCAN+rVV10": -0.15}, {"member": "W at 0.0 and 4.4 Å in W(110)", "rev-vdW-DF2": -1.92, "RPBE": -2.0, "BEEF-vdW": -2.08, "r²SCAN+rVV10": -1.95}, {"member": "W at 0.0 and 4.6 Å in W(100)", "rev-vdW-DF2": -3.1, "RPBE": -3.15, "BEEF-vdW": -3.25, "r²SCAN+rVV10": -3.03}, {"member": "W at 1.2 and 5.1 Å in tetragonal WSi₂(112)", "note": "At 1.2 Å the guest lies 1.7 Å off the site, beside or over the vacancy, rather than in it.", "rev-vdW-DF2": -0.9, "RPBE": -1.02, "BEEF-vdW": -1.05, "r²SCAN+rVV10": -1.02}]}]}